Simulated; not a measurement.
{"formula": "Er3GaS6", "space_group": "Cmc2_1", "property": "band gap", "method": {"name": "HSE06, without phonons or spin–orbit coupling", "program": "our DFT code", "known_error": "In our tests on six semiconductors with 4f electrons in the core, HSE06's gap was narrower than the measured one, mostly an edge of absorption, by 0.35 eV on average and by up to 0.6."}, "notes": ["Real 4f levels can lie within the gap, and absorb light below it.", "Coordinates of k are in the reciprocal axes of the conventional cell.", "The remaining notes are on the crystal's structure and ground state.", "Er is calculated as trivalent, with its 4f electrons held in the core, so their moment and levels are left out. Its PAW file is pslibrary's, regenerated with an added f projector that was set by agreement with VASP."], "structure": {"cell": {"a": 10.581, "b": 13.147, "c": 6.39}, "sites": [["Er", "4a", 0, 0.0975, 0], ["Er", "8b", 0.1849, 0.4006, 0.09], ["Ga", "4a", 0, 0.2987, 0.6259], ["S", "4a", 0, 0.2826, 0.2739], ["S", "4a", 0, 0.4596, 0.7726], ["S", "8b", 0.1659, 0.232, 0.8067], ["S", "8b", 0.1628, 0.0311, 0.2936]], "relaxed_in": "r²SCAN", "starting_structure": "a measured one from the Crystallography Open Database"}, "values": {"band_gap_eV": 3.09, "gap_type": "indirect, but nearly direct", "valence_top_at": "Γ", "conduction_bottom_at": "zone-boundary point k = (0, 1, 0)", "least_direct_gap_eV": 3.1, "least_direct_gap_at": "zone-boundary point k = (0, 1, 0)"}, "measured": ["Measured: band gap 3.08 eV (powder, optical absorption edge)."], "ground_state": {"method": "r²SCAN", "program": "our DFT code", "energy_above_hull_meV_per_atom": 0, "band_gap_eV": 2.5, "magnetic_order_without_4f_moments": "none"}, "run_times": {"this_property": ["Our DFT code, HSE06 single point with band energies (20 atoms, 36 k-points, bands at 6 k-points): 7.2 min on 16 vCPUs (AMD EPYC)."]}}